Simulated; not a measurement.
{"formula": "YNiGe3", "space_group": "Cmmm", "property": "relaxed structure and ground state", "method": {"name": "vdW-DF3-opt2", "program": "VASP 6.6.1", "in_general": "The crystal is relaxed with density functional theory in VASP, a plane-wave PAW code, using vdW-DF3-opt2, a nonlocal van der Waals functional, with spin. DFT starts from a learned potential's guess (PET-MAD or PET-OMat) where that lies near the starting structure, and from the starting structure too where the guess goes far. A few collinear magnetic orders are tried wherever a moment survives, and the relaxation keeps the starting symmetry unless such an order lowers it. All this is at 0 K, for perfectly ordered crystals, without zero-point energy, spin–orbit coupling or a Hubbard U. VASP gives the energies, forces and stresses, and our own optimiser moves the atoms and the cell, with the stress corrected for the finite cutoff."}, "structure": {"cell": {"a": 4.085, "b": 21.547, "c": 4.071}, "sites": [["Y", "4i", 0, 0.1693, 0], ["Ni", "4j", 0, 0.3892, 0.5], ["Ge", "4i", 0, 0.4426, 0], ["Ge", "4j", 0, 0.0576, 0.5], ["Ge", "4j", 0, 0.2832, 0.5]], "relaxed_in": "vdW-DF3-opt2", "starting_structure": "a calculated one from the Materials Project", "before_relaxation": {"space_group": "Cmmm", "cell": {"a": 4.066, "b": 21.508, "c": 4.088}, "sites": [["Y", "4i", 0, 0.1687, 0], ["Ni", "4j", 0, 0.39, 0.5], ["Ge", "4i", 0, 0.4427, 0], ["Ge", "4j", 0, 0.0573, 0.5], ["Ge", "4j", 0, 0.2839, 0.5]]}}, "values": {"volume_Å3_per_atom": 17.91, "density_g_per_cm3": 6.78, "formation_energy_eV_per_atom": -0.614, "band_gap_eV": 0.0, "magnetic_order": "none"}, "notes_on_the_results": {"notes": ["Relaxed YNiGe₃: space group Cmmm, 10 atoms in the primitive cell, 17.91 Å³ per atom, 6.78 g/cm³", "Neighbours: Y has 10 Ge at 3.06 to 3.19 Å and 4 Ni at 3.15 Å. Ni has 5 Ge (1 at 2.28 and 4 at 2.34 Å) and 4 Y at 3.15 Å. Ge1 has 2 Ni at 2.34 Å, 1 Ge at 2.47 Å and 2 Y at 3.16 Å [4 more Ge at 2.88 Å]. Ge2 has 2 Ni at 2.34 Å, 1 Ge at 2.48 Å and 2 Y at 3.15 Å [4 more Ge at 2.88 Å]. Ge3 has 1 Ni at 2.28 Å, 2 Ge at 2.49 Å and 6 Y (4 at 3.06 and 2 at 3.19 Å).", "Formation energy: −0.614 eV per atom, from hcp Y (space group P6_3/mmc), ferromagnetic fcc Ni (space group Fm-3m) and Ge (space group Fd-3m).", "Magnetism: no moments. No lower state came from starting with parallel or opposed spins.", "Band gap (vdW-DF3-opt2): none, so it is a metal. Its electrons could fill whole bands, but these overlap the next by at least 1.95 eV. The density of states at the Fermi level, averaged over about 0.1 eV, is 0.28 per eV per atom."]}, "run_times": {"this_calculation": ["VASP, vdW-DF3-opt2 single point, 9 runs (10 atoms): from 89 s (30 k-points, spin-polarised, light settings) to 8.4 min (240 k-points) on 16 vCPUs (AMD EPYC), summing to 34 min.", "VASP, vdW-DF3-opt2 single point, 4 runs (20 atoms, spin-polarised, light settings): from 7.6 min (98 k-points) to 13 min (80 k-points) on 32 vCPUs, summing to 38 min.", "The learned potential PET-OMat, finite-difference Hessian to precondition DFT's relaxation (10 atoms): 11 s on 4 vCPUs (AMD EPYC).", "VASP, vdW-DF3-opt2 relaxation (10 atoms, 100 k-points, 6 steps): 11 min on 16 vCPUs (AMD EPYC).", "VASP, vdW-DF3-opt2 single point with band energies (10 atoms, 240 k-points, bands at 125 k-points): 6.8 min on 16 vCPUs (AMD EPYC).", "Together these used 34 vCPU-hours."]}}